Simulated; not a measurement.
{"title": "The residual resistivity of TiSi2 (C49) with vacancies on sites of Si, 3.0 for each 100 of all its sites, which is 5% of its Si sites", "composition, at.%": {"Ti": 34.4, "Si": 65.6}, "the perfect crystal": "TiSi2 (C49), Cmcm (63)", "series": ["The residual resistivity of TiSi2 (C49) with vacancies on sites of Si", "The residual resistivity of TiSi2 (C49) with defects, about 3 for each 100 of all the crystal's sites", "The residual resistivity of silicides with vacancies on sites of Si, about 3 for each 100 of all the crystal's sites"], "method": "The Kubo–Greenwood formula, summed by our own script on the levels and velocities of plane-wave PAW DFT in VASP 6.6.1, in r²SCAN, PBEsol and LDA, all on structures that PBEsol relaxed at 400 eV on 2×2×2 k-points. Each method has one self-consistent run on each cell, on 8 other inequivalent k-points, at 400 eV, with a Gaussian smearing of 0.1 eV and the PBE PAW datasets Si and Ti_pv. The runs have no spin, and no moments were tried. A periodic cell conducts perfectly by itself, so each one's conductivity, as a mean over directions, was summed with an added scattering rate η of 0.1 to 0.5 eV (a Lorentzian's half width), and fitted to 1/(ρ + aη) + cη. The result is the cells' mean ρ, and the extrapolation is our own. The atoms are at rest, so it leaves out phonons, as well as grain boundaries, surfaces, spin–orbit coupling and localisation beyond the cell.", "structures found by": "Three supercells of different shapes each had 66 Ti and 132 Si sites. In each, 6 random Si atoms were taken out. Each cell was shaken and relaxed on the learned potential PET-MAD, and PBEsol then relaxed its atoms and its cell. The disorder is frozen in, and wasn't annealed. We didn't calculate whether the crystal would hold so much, or would hold it in this form, so a real film may instead have other defects, clusters or a second phase.", "our tests": "We compared about 680 of our results with about 3 defects for each 100 sites, in PBEsol, with the dilute limit by another method and program, which they needn't match exactly. In hosts with ample carriers, about 530 defects with no spin gave a median of 0.99 times that limit, with four fifths between 0.78 and 1.22 times, and all between 0.3 and 2.5. Another 70 weak scatterers, whose limit is under 5 µΩ·cm, gave 0.8 to 2.3 times, and 34 that were run with spin 0.2 to 1.9. In semimetals and other hosts with few carriers, 46 gave 0.1 to 3.3 times. That leaves out the cases that we call unresolved and ten whose guests lay in another place, and no larger amount was compared. The functionals share these errors, so their spread is no bound on them.", "lab check": "This method narrowly passed its lab check on crystals. r²SCAN (or PBEsol, for three with moments) was off by a factor of 1.32 on average, where our limit for passing is 1.35, against the measured residual resistivities of 21 crystals with 2 to 26% of vacancies or solutes. It gave 0.6 to 1.3 times the measured value, but 3.5 times for one nitride whose perfect crystal is unstable. It put in the right order all ten pairs that differ only in amount, and whose measured values differ by over 20%. None had interstitials or exchanged atoms, and none was of NiAl, TiN, Ru, Mo, Rh or Ir.", "results": {"r²SCAN": {"the residual resistivity, in µΩ·cm": 128, "the same from each cell alone, µΩ·cm": [124, 122, 137], "the same from η of 0.2 to 0.6 eV, µΩ·cm": 141, "the same for the perfect crystal, which should give zero, µΩ·cm": 7.4, "states at the Fermi level, per eV and atom": 0.3, "the perfect crystal's states there": 0.24}, "PBEsol": {"the residual resistivity, in µΩ·cm": 125, "the same from each cell alone, µΩ·cm": [119, 120, 136], "the same from η of 0.2 to 0.6 eV, µΩ·cm": 138, "the same for the perfect crystal, which should give zero, µΩ·cm": 8.8, "states at the Fermi level, per eV and atom": 0.33, "the perfect crystal's states there": 0.26}, "LDA": {"the residual resistivity, in µΩ·cm": 126, "the same from each cell alone, µΩ·cm": [120, 120, 137], "the same from η of 0.2 to 0.6 eV, µΩ·cm": 139, "the same for the perfect crystal, which should give zero, µΩ·cm": 9.2, "states at the Fermi level, per eV and atom": 0.33, "the perfect crystal's states there": 0.26}}, "the methods' range, as % of their mean": 2, "the resistivity over the number of defects for each 100 of all the sites, µΩ·cm": {"r²SCAN": 42, "PBEsol": 41, "LDA": 42}, "each element's rough share of the states at the Fermi level within the atoms' spheres, in r²SCAN, %": {"Ti": 86, "Si": 14}, "the relaxed cells, in PBEsol": {"density, g/cm³": 4.06, "the perfect crystal's density, g/cm³": 4.13, "swelling over the perfect crystal with as many sites, % by volume (unsure by 0.5 points or more)": -0.8, "the largest principal strain of any cell against the perfect crystal, at equal volumes, % (unsure by up to 2 points)": 0.5, "rms move of the atoms from their sites, Å": 0.07, "shortest and typical distance from an atom of the first element to the nearest of the second, Å": {"Ti–Ti": [3.14, 3.22], "Ti–Si": [2.49, 2.55], "Si–Si": [2.33, 2.44]}}, "the first cell": {"vectors, Å": [[1.763, -6.66, -10.617], [14.085, 0.0, 3.537], [0.0, -13.316, 7.075]], "atoms, Å": [["Si", 3.53, -7.46, -7.96], ["Si", 3.52, -19.17, -2.66], ["Si", 3.52, -16.63, -0.89], ["Si", 1.77, -3.34, 0.88], ["Si", 3.53, -7.44, -4.41], ["Si", 3.53, -5.85, -6.19], ["Si", 3.54, -3.33, -4.4], ["Si", 3.53, -10.01, -6.2], ["Si", 3.53, -6.11, -2.47], ["Si", 3.53, -3.34, -0.89], ["Si", 3.53, -9.96, -2.64], ["Si", 3.57, -7.54, 2.63], ["Si", 3.53, -6.11, 0.73], ["Si", 3.53, -3.34, 2.64], ["Si", 3.6, -9.97, 0.94], ["Si", 5.27, -14.12, -4.42], ["Si", 5.29, -12.55, -6.22], ["Si", 5.33, -9.99, -4.39], ["Si", 3.62, -10.0, 4.33], ["Si", 5.28, -14.07, -0.87], ["Si", 5.28, -12.49, -2.67], ["Si", 5.3, -9.95, -0.87], ["Si", 5.29, -16.64, -2.65], ["Si", 5.29, -14.06, 2.66], ["Si", 5.27, -12.39, 0.91], ["Si", 5.3, -16.64, 0.88], ["Si", 5.28, -14.07, 6.16], ["Si", 5.26, -12.39, 4.39], ["Si", 5.31, -9.97, 6.17], ["Si", 5.3, -3.33, -2.63], ["Si", 7.04, -7.46, -7.96], ["Si", 5.32, -12.51, 7.97], ["Si", 7.09, -16.63, -0.93], ["Si", 5.28, -3.35, 0.87], ["Si", 7.05, -7.48, -4.45], ["Si", 7.04, -5.85, -6.19], ["Si", 7.05, -16.62, 2.66], ["Si", 7.05, -10.01, -6.21], ["Si", 7.05, -7.55, -0.9], ["Si", 7.06, -5.9, -2.65], ["Si", 7.1, -3.3, -0.84], ["Si", 7.13, -10.01, -2.59], ["Si", 6.98, -7.6, 2.65], ["Si", 7.05, -5.93, 0.88], ["Si", 7.06, -3.32, 2.64], ["Si", 7.04, -10.0, 0.88], ["Si", 8.85, -14.19, -4.41], ["Si", 7.03, -5.92, 4.41], ["Si", 8.84, -9.99, -4.46], ["Si", 7.05, -9.99, 4.43], ["Si", 8.8, -14.08, -0.87], ["Si", 8.81, -12.47, -2.65], ["Si", 8.91, -16.68, -2.74], ["Si", 8.81, -14.02, 2.65], ["Si", 8.81, -12.39, 0.85], ["Si", 8.77, -9.97, 2.65], ["Si", 8.81, -16.65, 0.88], ["Si", 8.8, -13.81, 6.36], ["Si", 8.81, -12.41, 4.47], ["Si", 8.81, -3.32, -2.64], ["Si", 8.83, -0.64, 2.52], ["Si", 10.56, -16.67, -0.93], ["Si", 8.87, -3.33, 0.96], ["Si", 10.56, -7.48, -4.43], ["Si", 10.57, -5.89, -6.21], ["Si", 10.56, -16.63, 2.66], ["Si", 10.64, -10.0, -6.29], ["Si", 10.52, -7.52, -0.87], ["Si", 10.55, -5.89, -2.65], ["Si", 10.55, -3.31, -0.87], ["Si", 10.48, -10.01, -2.58], ["Si", 10.58, -7.43, 2.65], ["Si", 10.56, -5.8, 0.88], ["Si", 10.47, -9.99, 0.8], ["Si", 10.52, -7.53, 6.18], ["Si", 10.56, -5.81, 4.41], ["Si", 12.27, -9.98, -4.41], ["Si", 10.47, -10.0, 4.5], ["Si", 12.34, -14.13, -0.88], ["Si", 12.32, -12.55, -2.68], ["Si", 12.31, -9.98, -0.88], ["Si", 10.45, -10.04, 7.87], ["Si", 12.32, -14.13, 2.66], ["Si", 12.33, -12.52, 0.89], ["Si", 12.24, -9.97, 2.65], ["Si", 12.32, -16.67, 0.87], ["Si", 12.34, -14.12, 6.18], ["Si", 12.34, -12.5, 4.4], ["Si", 12.3, -9.98, 6.18], ["Si", 12.32, -16.66, 4.43], ["Si", 12.28, -0.92, 2.66], ["Si", 12.29, -12.56, 7.99], ["Si", 14.04, -16.65, -0.94], ["Si", 12.24, -3.35, 0.96], ["Si", 14.08, -7.48, -4.42], ["Si", 14.08, -5.9, -6.21], ["Si", 14.09, -16.65, 2.64], ["Si", 12.22, -3.34, 4.35], ["Si", 14.09, -7.47, -0.89], ["Si", 14.1, -5.86, -2.65], ["Si", 14.05, -3.33, -0.84], ["Si", 14.08, -10.0, -2.66], ["Si", 14.14, -7.45, 2.65], ["Si", 14.09, -5.86, 0.87], ["Si", 14.05, -3.33, 2.66], ["Si", 14.09, -9.98, 0.91], ["Si", 14.08, -7.47, 6.19], ["Si", 14.08, -5.86, 4.43], ["Si", 1.72, -9.99, -8.01], ["Si", 14.08, -9.98, 4.4], ["Si", 1.76, -14.12, -4.43], ["Si", 1.77, -12.51, -6.2], ["Si", 1.77, -9.98, -4.42], ["Si", 14.08, -9.99, 7.96], ["Si", 1.76, -14.11, -0.89], ["Si", 1.76, -12.51, -2.66], ["Si", 1.83, -9.93, -0.85], ["Si", 1.76, -16.66, -2.68], ["Si", 1.75, -14.11, 2.65], ["Si", 1.75, -12.5, 0.88], ["Si", 1.78, -9.98, 2.64], ["Si", 1.75, -16.66, 0.9], ["Si", 1.76, -0.81, -0.88], ["Si", 1.75, -12.51, 4.43], ["Si", 3.57, -16.64, -4.47], ["Si", 1.77, -3.34, -2.65], ["Ti", 1.78, -5.31, 2.63], ["Ti", 3.52, -14.68, -2.65], ["Ti", 3.52, -11.96, -4.44], ["Ti", 3.52, -14.67, 0.89], ["Ti", 3.52, -11.97, -0.9], ["Ti", 3.52, -14.66, 4.42], ["Ti", 3.46, -11.99, 2.65], ["Ti", 3.53, -1.35, 0.88], ["Ti", 3.53, -11.96, 6.21], ["Ti", 5.28, -8.02, -6.19], ["Ti", 5.29, -18.61, -0.89], ["Ti", 5.31, -8.02, -2.68], ["Ti", 5.27, -5.3, -4.4], ["Ti", 5.29, -8.01, 0.85], ["Ti", 5.33, -5.28, -0.89], ["Ti", 5.27, -7.99, 4.47], ["Ti", 5.27, -5.31, 2.62], ["Ti", 7.04, -14.66, -2.65], ["Ti", 7.05, -11.97, -4.44], ["Ti", 7.04, -14.65, 0.89], ["Ti", 7.0, -11.99, -0.9], ["Ti", 7.07, -14.64, 4.43], ["Ti", 7.08, -11.97, 2.65], ["Ti", 7.0, -1.36, 0.88], ["Ti", 6.98, -11.97, 6.17], ["Ti", 8.82, -8.02, -6.22], ["Ti", 8.8, -18.62, -0.86], ["Ti", 8.8, -8.0, -2.7], ["Ti", 8.81, -5.29, -4.44], ["Ti", 8.8, -7.99, 0.92], ["Ti", 8.8, -5.31, -0.9], ["Ti", 8.81, -7.98, 4.37], ["Ti", 8.77, -5.34, 2.65], ["Ti", 10.57, -14.64, -2.61], ["Ti", 10.56, -11.97, -4.43], ["Ti", 10.56, -14.66, 0.89], ["Ti", 10.62, -11.99, -0.89], ["Ti", 10.54, -14.66, 4.44], ["Ti", 10.56, -11.96, 2.65], ["Ti", 10.59, -1.36, 0.84], ["Ti", 10.65, -11.99, 6.17], ["Ti", 12.3, -8.0, -6.17], ["Ti", 12.33, -18.62, -0.87], ["Ti", 12.33, -8.02, -2.65], ["Ti", 12.32, -5.3, -4.42], ["Ti", 12.34, -8.01, 0.88], ["Ti", 12.32, -5.31, -0.9], ["Ti", 12.34, -8.0, 4.42], ["Ti", 12.37, -5.34, 2.65], ["Ti", 14.09, -14.67, -2.66], ["Ti", 14.08, -11.96, -4.42], ["Ti", 14.09, -14.68, 0.89], ["Ti", 14.08, -11.96, -0.89], ["Ti", 14.09, -14.69, 4.42], ["Ti", 14.09, -11.95, 2.64], ["Ti", 14.08, -14.68, 7.96], ["Ti", 14.07, -11.96, 6.2], ["Ti", 1.77, -8.02, -9.73], ["Ti", 14.08, -11.96, 9.73], ["Ti", 1.77, -8.02, -6.19], ["Ti", 1.76, -5.3, -7.96], ["Ti", 1.75, -8.02, -2.68], ["Ti", 1.79, -5.31, -4.4], ["Ti", 1.73, -8.02, 0.91], ["Ti", 1.72, -5.28, -0.88], ["Ti", 1.76, -8.02, 4.41]]}, "run_times": ["relaxations with the learned potential PET-MAD, and not DFT, 4 runs (192 to 198 atoms): 38 to 44 s each on 4 vCPUs (AMD EPYC, Intel Xeon).", "PBEsol relaxation, in VASP, 4 runs (192 to 198 atoms): 1,295 to 1,850 s each on 32 vCPUs (AMD EPYC).", "r²SCAN single point with optical matrix elements, in VASP, 6 runs (192 to 198 atoms): 1,621 to 2,907 s each on 32 vCPUs (AMD EPYC, Intel Xeon).", "PBEsol single point with optical matrix elements, in VASP, 6 runs (192 to 198 atoms): 1,127 to 1,554 s each on 32 vCPUs (AMD EPYC, Intel Xeon).", "LDA single point with optical matrix elements, in VASP, 6 runs (192 to 198 atoms): 1,025 to 1,805 s each on 32 vCPUs (AMD EPYC, Intel Xeon)."]}